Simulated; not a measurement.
{"formula": "Zn2SnSe4", "space_group": "I-4", "property": "point defect", "of": {"defect": "Sb on Sn's site"}, "method": {"name": "HSE06 supercell at one k-point, with the atoms held where r²SCAN+rVV10 left them after a search in PBEsol, and corrected for its size", "program": "VASP 6.6.1, with our DFT code for the band gap and the permittivities, and pydefect 0.10.1 for the correction"}, "notes": ["Charges from +1 to −3 were calculated, in a supercell of 56 atoms whose images lie 11.2 Å apart. There, at one mean-value k-point, away from Γ, VASP relaxed 19 defect structures with PBEsol, and then, with r²SCAN+rVV10, the best at each charge that the defect held. A relaxation stops, often at its first step in the second functional, once it is predicted to gain under 4 meV more in the first or 8 meV in the second, and that gain is counted. One that runs out of steps may have up to 50 meV left. The size correction (after Kumagai and Oba) uses a static permittivity of 10.3 to 10.5 by axis.", "Only the nearest neighbours are listed, so longer bonds may be left out.", "The remaining notes are on the crystal's structure and ground state.", "The gap in r²SCAN+rVV10 is typically 20 to 30% too narrow, by our tests.", "With spin–orbit coupling a gap in r²SCAN+rVV10 is usually too narrow, so it needn't be nearer the real one than the gap without."], "caution": "Some of these results are doubtful; see the notes after them.", "values": {"host_band_gap_eV": 1.77, "stable_charges": [1, 0, -1], "transition_levels": [{"charges": "+1/0", "above_valence_band_eV": 1.21, "below_conduction_band_eV": 0.56}, {"charges": "0/-1", "above_valence_band_eV": 1.57, "below_conduction_band_eV": 0.2}]}, "structure": {"cell": {"a": 5.586, "c": 11.244}, "sites": [["Zn", "2a", 0, 0, 0], ["Zn", "2c", 0, 0.5, 0.25], ["Sn", "2b", 0, 0, 0.5], ["Se", "8g", 0.2277, 0.2586, 0.8634]], "relaxed_in": "r²SCAN+rVV10", "starting_structure": "a calculated one from the Alexandria database"}, "ground_state": {"method": "r²SCAN+rVV10", "program": "our DFT code", "energy_above_hull_meV_per_atom": 27, "magnetic_order": "none"}, "notes_on_the_results": {"notes": ["VASP then ran HSE06 on three of the defect's structures and on the perfect cell, with the atoms held. Those are the states that were stable in r²SCAN or might become so, and the hybrid hasn't tested any other charge. The valence-band top is the perfect cell's highest level, moved by r²SCAN's step from its k-point to the true top, and the gap of 1.8 eV is HSE06's by our DFT code. These values leave out spin–orbit coupling, which narrows the ground state's gap by 0.11 eV.", "As the Fermi level rises through the gap, the defect's charge goes from +1 to 0, then −1. (+1/0) lies 1.21 eV above the valence-band top and 0.56 eV below the conduction-band bottom. (0/−1) lies 1.57 eV above the valence-band top and 0.20 eV below the conduction-band bottom.", "Counting from the valence-band top, the study from r²SCAN+rVV10's energies, in the same gap, has (+1/0) at 1.01 eV; (0/−1) at 1.41 eV.", "At a charge of +1, it has 4 Se at 2.54 Å, where Sn had 4 Se at 2.55 Å. At a charge of 0, with one unpaired electron and 87% of the atoms' spin on four Se and one Sb, it has 4 Se at 2.61 to 2.64 Å, where Sn had 4 Se at 2.55 Å. At a charge of −1, it has 4 Se at 2.67 to 2.75 Å, where Sn had 4 Se at 2.55 Å, and lies 0.4 Å off the site.", "Another form of this crystal is 2 meV per atom lower, so this one may be unstable to a distortion that this supercell can't hold."], "on_the_method": {"known_error": "Twenty donors' levels were 0.13 eV from measured ones on average, but the eight deeper than 0.1 eV were 0.3 off and the worst 1.2."}}, "run_times": {"this_property": ["Our DFT code, r²SCAN single point, 2 runs (7 atoms): 6 s (4×4×4 k-mesh) and 11 s (245 k-points) on 4 vCPUs (AMD EPYC).", "Our DFT code, r²SCAN single point with band energies, 3 runs (7 atoms): from 7 s (4×4×4 k-mesh, bands at 3 k-points) to 11 s (4×4×4 k-mesh, bands at 49 k-points) on 4 vCPUs (AMD EPYC), summing to 26 s.", "Our DFT code, HSE06 single point with band energies (7 atoms, 5×5×5 k-mesh, bands at 2 k-points): 86 s on 16 vCPUs (AMD EPYC).", "Our DFT code, r²SCAN DFPT Γ-point phonons, permittivity and Born charges with their ground state (7 atoms, 128 k-points, further k-points of its own for the field's response): 49 s on 16 vCPUs (AMD EPYC).", "pydefect, finite-size charge corrections, 22 runs: 2 to 3 s each on 4 vCPUs (AMD EPYC), summing to 47 s.", "Its runs, timed or not, include those on the perfect crystal, and the semilocal search for the defect's structures."]}}